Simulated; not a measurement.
{"formula": "C14H6Br2O2", "space_group": "P-1", "property": "orbital make-up of the electronic states", "method": {"name": "r²SCAN+rVV10, with Löwdin's projections of the states", "program": "our DFT code", "known_error": "In our tests on 61 crystals, our DFT code and VASP agreed within 0.05 eV on a centre and 1 point on a share nine times in ten, but another choice of orbitals often changes a share by 10 to 60% of itself, and typically moves a centre by 0.1 eV, or by 0.3 for an early metal's d and 0.7 for a metal's p."}, "notes": ["Our DFT code projects the states on free atoms' orbitals, made orthogonal by Löwdin's method, and our own script averages over energy, so counts and shares are approximate.", "A shell's centre is the mean energy of the middle 80% of its filled states, over all its element's atoms, and its marks are the means around their 10% and 90% points. Its count includes its share of the bonds, so a formally empty shell has one too.", "What a shell has below the lowest energy that is counted, as in the 2s bands of N, O and F, is left out, so its count can be short.", "Energies are from the valence-band top, and states are counted down to −12 eV. A shell may have gaps between its marks, so its centre is a mean and needn't be a level. Weight in a distant band can pull a mark far out, and the centre too.", "The shares of the highest filled and the lowest empty state are means over any states that are degenerate with them. Those within 0.3 eV can differ, since a flatter band nearby can outweigh that state.", "The rest of the states lies in shells that aren't named, such as most elements' outer s, or in no orbital, as between the atoms.", "These states are calculated without spin–orbit coupling, which would split Br 4p."], "caution": "The crystal's structure or ground state is in some doubt; see the notes after the results.", "values": {"filled_shells": {"C 2p": {"electrons_per_atom": 2.6, "centre_eV": -5.02, "lower_mark_eV": -9.5, "upper_mark_eV": -1.2}, "H 1s": {"electrons_per_atom": 0.7, "centre_eV": -5.87, "lower_mark_eV": -9.9, "upper_mark_eV": -3.3}, "O 2p": {"electrons_per_atom": 4.5, "centre_eV": -3.66, "lower_mark_eV": -6.8, "upper_mark_eV": -0.5}, "Br 4p": {"electrons_per_atom": 5.0, "centre_eV": -2.38, "lower_mark_eV": -5.6, "upper_mark_eV": -0.9}}, "shares_within_0.3_eV_of_the_valence_band_top_percent": {"C 2p": 62, "Br 4p": 22, "O 2p": 14, "the rest": 2}, "shares_within_0.3_eV_of_the_conduction_band_bottom_percent": {"C 2p": 62, "O 2p": 34, "Br 4p": 1, "the rest": 3}, "shares_of_the_highest_filled_state_percent": {"C 2p": 73, "Br 4p": 24, "O 2p": 2, "the rest": 1}, "shares_of_the_lowest_empty_state_percent": {"C 2p": 63, "O 2p": 33, "Br 4p": 1, "the rest": 3}}, "structure": {"cell": {"a": 7.148, "b": 7.908, "c": 11.224, "alpha": 73.75, "beta": 76.39, "gamma": 64.57}, "sites": [["C", "2i", 0.1835, 0.2668, 0.2911], ["C", "2i", 0.1967, 0.3755, 0.3646], ["C", "2i", 0.2048, 0.0795, 0.339], ["C", "2i", 0.2261, 0.296, 0.489], ["C", "2i", 0.235, 0.9999, 0.4645], ["C", "2i", 0.2408, 0.1087, 0.5427], ["C", "2i", 0.2511, 0.1393, 0.7563], ["C", "2i", 0.2594, 0.7992, 0.5117], ["C", "2i", 0.2677, 0.0638, 0.8824], ["C", "2i", 0.2591, 0.0284, 0.6762], ["C", "2i", 0.2843, 0.8365, 0.7279], ["C", "2i", 0.2942, 0.8741, 0.9307], ["C", "2i", 0.2946, 0.7104, 0.6498], ["C", "2i", 0.3024, 0.7595, 0.855], ["H", "2i", 0.1852, 0.521, 0.3263], ["H", "2i", 0.1999, -0.0078, 0.2818], ["H", "2i", 0.2375, 0.3852, 0.5425], ["H", "2i", 0.2342, 0.2866, 0.7218], ["H", "2i", 0.2618, 0.1521, 0.9426], ["H", "2i", 0.3257, 0.6108, 0.8908], ["O", "2i", 0.2535, 0.7013, 0.4474], ["O", "2i", 0.3269, 0.5418, 0.6888], ["Br", "2i", 0.1364, 0.3773, 0.1224], ["Br", "2i", 0.3301, 0.7711, 0.1019]], "relaxed_in": "r²SCAN+rVV10", "starting_structure": "a measured one from the Crystallography Open Database"}, "ground_state": {"method": "r²SCAN+rVV10", "program": "our DFT code", "energy_above_hull_meV_per_atom": 282, "magnetic_order": "none"}, "notes_on_the_results": {"notes": ["The remaining notes are on the crystal's structure and ground state.", "In our tests on crystals of molecules, so narrow a gap in r²SCAN+rVV10 was typically 25 to 40% narrower than HSE06's, which may itself be too narrow."]}, "run_times": {"this_property": ["Our DFT code, r²SCAN+rVV10 single point with density of states (48 atoms, 48 k-points, 432-point k-mesh for the density of states): 2.0 min on 16 vCPUs (AMD EPYC)."]}}